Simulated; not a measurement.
{"film": "amorphous In–Ga–Zn oxide (In:Ga:Zn = 4:2:3)", "defect": "one added H", "method": "Plane-wave PAW DFT in VASP 6.6.1, with the potentials In_d, Ga_d_GW, Zn, O and H, at 450 eV, in a periodic amorphous cell of about 72 metal atoms, made self-consistent at the one k-point (¼, ¼, ¼). Each run begins with a rough one in PBEsol, which in a charged cell gives a BRMIX warning, as it starts from neutral atoms. Every run is a single point at a structure that r²SCAN relaxed in our DFT code, in a cell that a learned potential had quenched. A defect's structure is a minimum from a search about one site. It needn't be the lowest there, nor its charge the stable one. The cell has one defect for about 100 O, and a uniform background cancels any charge. Its O are matched to the perfect film's by the least movement, which also names any vacant site, and a distance from the defect is from the nearest of that site and its H. r²SCAN and LAK are meta-GGAs, and HSE06 is a screened hybrid. A quadrupole coupling, as NMR sees it, is C_Q = eQV_zz/h, where V_zz is the largest principal value in size of the electric field gradient at the nucleus, with the atoms at rest and no spin. η is that tensor's asymmetry, from 0 to 1, and near 1 the sign of C_Q means little. Q is 2.85783 for ²H, −25.58 for ¹⁷O, 772 for ¹¹⁵In, 107 for ⁷¹Ga and 122 for ⁶⁷Zn, in mb (Pyykkö, Mol. Phys. 116, 1328, 2018), the last good to 8%. The cores are frozen, so their polarisation is left out. The atoms described are any H, any hydroxyl's O, the nearest metal to any H on metal and, where electrons are trapped, the nearby metal or pair of metals whose spheres gain most s electrons in r²SCAN. Beside an H, those must also match the metals that hold the electrons in our DFT code. If that leaves no O or no metal, the most changed one is added, which is that within 4 Å whose 1s level the defect moves most, up or down. In, Ga and Zn count as bonded to O within 2.65, 2.35 and 2.5 Å, and to H within 2.45, 2.2 and 2.25, and H to O within 1.3.", "film's_making": "The film is modelled by 6 cubic, periodic and stoichiometric cells of 168 atoms, with no surface and no hydrogen of their own. A learned potential cooled each from a melt, at 10 K/ps from 1,900 to 700 K, at no pressure. 2 more of this film's cells were dropped for beginning to crystallise. r²SCAN relaxed the cells to zero pressure, though a cube keeps a shear stress of about 1 GPa, and aged them: it put a vacancy (neutral, and +2) or a proton at each O, or a hydride beside each metal atom, relaxed, undid that and relaxed again, and kept any form that was over 0.04 eV lower with no O–O or metal–metal bond. A wider search can still find lower ones. A sputtered or ALD film isn't made so, and its structure may differ.", "known_errors": "Against PySCF's r²SCAN with all electrons in 11 small molecules, the gradients at In, Ga and Zn were on average 10 to 12% too small with the usual potentials, and 2 to 4% with semicore ones, which free the next s and p shells. With either they were about 4% too small at O, and 3% too large at H. In four cells of amorphous InGaZnO₄, semicore potentials raised In's by 10%, Ga's by 9% and Zn's by 4%. No value here is corrected for that. In five defects' cells with the usual potentials, a cutoff of 600 eV or four k-points moved an element's in r²SCAN by under 1% on average. No larger cell was tried, and no second code has repeated a film.", "lab_check": "Against seven measured couplings of Zn, Ga and O in crystalline oxides and hydroxides, r²SCAN's median miss was 20%, which misses our bar of 15%, LAK's 20% and HSE06's 18%. r²SCAN's were 20 to 26% too small at three Ga, 43% at the one Zn, and up to 17% too large at three O. With semicore potentials, which we tried afterwards, its median miss was 18%. We found none at In or H, or in a film.", "series": "Quadrupole couplings: added H atoms in amorphous In–Ga–Zn oxide (In:Ga:Zn = 4:2:3)", "cell": {"name": "cell 4, site 80", "atoms_with_no_defect": "In32 Ga16 Zn24 O96", "side_Å": 12.96, "film's_density_g/cm³": 6.04}, "charge": "−1", "hydrogen_is": "a hydroxyl", "atoms_within_4_Å_of_the_defect_or_described_below,_by_their_numbers_in_this_cell,_xyz_in_Å": "H 168: 0.00 0.00 0.00; O 117: 0.95 0.05 0.20; O 100: -0.52 -1.43 -1.60; Zn 69: 1.30 1.88 -0.54; Zn 66: 1.59 -1.35 -1.46; Zn 63: -0.64 0.34 -2.57; O 75: -1.68 1.93 0.84; In 31: -0.71 -2.63 0.19; In 7: 1.38 -0.91 2.27; O 161: 0.04 2.17 -1.99; O 80: -0.03 0.67 2.89; In 28: -1.84 -0.30 2.32; O 114: -2.57 -1.46 0.62; O 115: -0.47 -2.04 2.28; Zn 49: -1.63 2.57 -0.98; O 141: 1.36 -2.88 -0.17; O 104: 1.54 -0.14 -2.95; O 86: -2.47 1.00 -2.06; O 149: 0.73 3.41 0.48; In 12: -0.31 2.85 2.22; O 142: 3.36 -0.45 1.42; In 0: -3.54 -0.36 -0.93; O 81: 3.21 1.77 -1.02", "about_this_form": ["In r²SCAN this form's highest filled level lies over the conduction edge or within 0.3 eV of it, so in a larger cell the band may take its electrons.", "The perfect film here is a lower form of the cell, to which the search for this defect led.", "Its H is bonded as at charge +1, and metals nearby trap the two further electrons. Except in Ga-rich films with no In, such forms nearly always lie over their site's form at +1 in HSE06, even with the Fermi level at the conduction edge."], "nuclei": [{"nucleus": "²H of atom 168", "is": "a hydroxyl's H", "neighbours_(and_how_many_O_each_metal_has)": "nearest O at 0.970 and 2.21 Å; its O has Zn at 2.01 Å (4 O), Zn at 2.26 Å (5 O), In at 2.32 Å (6 O)", "C_Q_MHz": {"r²SCAN": 0.29, "LAK": 0.291, "HSE06": 0.292}, "η": {"r²SCAN": 0.08, "LAK": 0.08, "HSE06": 0.08}}, {"nucleus": "¹⁷O of atom 117", "is": "a hydroxyl's O", "neighbours_(and_how_many_O_each_metal_has)": "Zn at 2.01 Å (4 O), Zn at 2.26 Å (5 O), In at 2.32 Å (6 O); H at 0.970 Å", "from_the_defect_Å": 0.97, "in_the_perfect_film": "Zn at 1.91 Å (4 O), Zn at 2.04 Å (5 O), In at 2.12 Å (6 O)", "moved_from_there_Å": 0.14, "in_the_perfect_film_in_r²SCAN": {"C_Q_MHz": 4.17, "η": 0.86}, "C_Q_MHz": {"r²SCAN": -6.32, "LAK": -6.71, "HSE06": -6.3}, "η": {"r²SCAN": 0.7, "LAK": 0.62, "HSE06": 0.72}}, {"nucleus": "¹¹⁵In of atom 12", "is": "a metal with a share of the trapped electrons", "neighbours": "O at 2.10, 2.15, 2.17 and 2.29 Å; nearest metal Zn at 3.18 Å", "from_the_defect_Å": 3.62, "in_the_perfect_film": "O at 2.07, 2.12, 2.13, 2.18 and 2.19 Å; nearest metal Zn at 3.19 Å", "moved_from_there_Å": 0.13, "s_electrons_gained_in_r²SCAN": 0.12, "in_the_perfect_film_in_r²SCAN": {"C_Q_MHz": 192, "η": 0.75}, "C_Q_MHz": {"r²SCAN": 267, "LAK": 257, "HSE06": 273}, "η": {"r²SCAN": 0.51, "LAK": 0.49, "HSE06": 0.5}}], "other_atoms_within_4_Å": {"columns": "the atom (and its neighbours), its distance from the defect in Å, C_Q in MHz in the perfect film in r²SCAN, the same here in r²SCAN, LAK and HSE06, and η here in r²SCAN", "rows": ["O 100 (In2Zn2) 2.21 3.32 3.12 2.95 3.28 0.79", "Zn 69 (4 O) 2.35 -18.9 11.7 11.9 12.1 0.83", "Zn 66 (5 O) 2.55 19.2 38.4 39.4 38.5 0.45", "Zn 63 (5 O) 2.67 -10.7 7.4 7.5 7.3 0.68", "O 75 (In2Zn, was In3Zn) 2.69 -1.89 2.31 2.26 2.30 0.47", "In 31 (6 O) 2.73 190 -163 -161 -173 0.57", "In 7 (6 O) 2.81 -140 188 188 200 0.53", "O 161 (InZn3) 2.94 -3.72 -3.26 -3.05 -3.46 0.18", "O 80 (In3Zn) 2.97 2.01 1.52 1.37 1.64 0.23", "In 28 (5 O, was 6 O) 2.98 318 274 271 286 0.63", "O 114 (In4) 3.02 1.95 2.08 1.97 2.16 0.61", "O 115 (In4) 3.10 -2.28 -2.21 -2.13 -2.29 0.18", "Zn 49 (4 O) 3.19 21.1 21.9 22.5 22.7 0.53", "O 141 (In2GaZn) 3.20 2.75 2.72 2.64 2.78 0.74", "O 104 (InZn3) 3.33 3.17 2.82 2.63 2.96 0.91", "O 86 (In2Zn2) 3.37 2.89 2.81 2.70 2.96 0.87", "O 149 (InGaZn) 3.52 5.07 5.22 4.95 5.35 0.64", "O 142 (In2Ga2) 3.67 3.00 2.48 2.34 2.60 0.92", "In 0 (5 O) 3.68 144 117 117 122 0.47", "O 81 (InGaZn2) 3.81 1.97 -1.82 -1.79 -1.89 0.68"]}, "run_times": ["r²SCAN ground state, with core levels and field gradients, in VASP, 2 runs (168 to 169 atoms): 671 to 769 s each on 16 vCPUs (AMD EPYC).", "LAK ground state, with core levels and field gradients, in VASP (169 atoms): 846 s on 16 vCPUs (Intel Xeon).", "HSE06 ground state, with core levels and field gradients, in VASP (169 atoms): 3,805 s on 16 vCPUs (AMD EPYC)."]}